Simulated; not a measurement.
{"formula": "TiGeO4", "space_group": "P2_1/c", "property": "point defect", "of": {"defect": "Al on Ge's site"}, "method": {"name": "r²SCAN supercell at one k-point, searched from several starting structures in PBEsol, relaxed in VASP, given its energies by single points in our DFT code, corrected for its size, and set against HSE06's band edges", "program": "VASP 6.6.1 for the supercells' structures, with our DFT code for their energies, our DFT code for the band edges and the permittivity, and pydefect 0.10.1 for the correction", "known_error": "Twenty-four acceptors' levels were 0.26 eV from measured ones on average, and mostly too deep, and localised holes were up to 0.8 eV too deep; formation energies were 0.5 eV off for Schottky and Frenkel pairs, nearly all in halides, and a like calculation of neutral oxygen vacancies was 0.8 eV off. All those tests but the oxygen vacancies' had VASP's energies for the supercells, and not our DFT code's. The cells weren't relaxed again in our DFT code, which would usually change the energies only slightly. A capture's relaxation and emission peak are more sensitive to that."}, "notes": ["Charges from +1 to −1 were calculated, in a supercell of 96 atoms whose images lie 10.7 Å apart. There, at one mean-value k-point, away from Γ, VASP relaxed nine defect structures with PBEsol, and then, with r²SCAN, the best at each charge that the defect held. A relaxation stops, often at its first step in the second functional, once it is predicted to gain under 4 meV more in the first or 8 meV in the second, and that gain is counted. One that runs out of steps may have up to 50 meV left. The size correction (after Kumagai and Oba) uses a static permittivity of 33 to 188 by axis.", "The remaining notes are on the crystal's structure and ground state.", "The gap in r²SCAN is typically 20 to 30% too narrow, by our tests."], "caution": "Some of these results are doubtful; see the notes after them.", "values": {"host_band_gap_eV": 3.22, "stable_charges": [1, 0, -1], "transition_levels": [{"charges": "+1/0", "above_valence_band_eV": null, "below_conduction_band_eV": null}, {"charges": "0/-1", "above_valence_band_eV": null, "below_conduction_band_eV": null}], "formation_energy_with_fermi_level_at_valence_band_top_eV": {"+1": null, "0": 1.55, "-1": 1.87}, "formation_energy_with_fermi_level_in_mid_gap_eV": 0.26, "growth_for_these_energies": {"favours_the_defect": "most", "chemical_potentials_from_elements_at_0_K_eV": {"Al": -6.67, "Ge": -3.25}, "in_equilibrium_with": ["the phases into which the crystal would decompose, in its place", "O₂ gas at 1000 K and 1 bar", "solid GeO₂ from the Materials Project", "solid Al₂GeO₅ (structure by analogy)"]}, "unpaired_electrons": {"+1": null, "0": 1, "-1": 0}, "capture_of_a_carrier": {"charge_before": 0, "captures": "electron", "zero_phonon_line_eV": 2.9, "relaxation_energy_eV": 1.07, "mean_phonon_energy_meV": 60, "huang_rhys_factor": 17.8, "classical_barrier_to_nonradiative_capture_eV": 0.78, "emission_peak_if_radiative_eV": 1.83, "emission_width_at_300_K_eV": 0.66}}, "structure": {"cell": {"a": 5.373, "b": 4.492, "c": 5.347, "beta": 113.47}, "sites": [["Ti", "2a", 0, 0, 0], ["Ge", "2d", 0.5, 0, 0.5], ["O", "4e", 0.1603, 0.1864, 0.3554], ["O", "4e", 0.3534, 0.7023, 0.6571]], "relaxed_in": "r²SCAN", "starting_structure": "a calculated one from the Alexandria database"}, "ground_state": {"method": "r²SCAN", "program": "our DFT code", "energy_above_hull_meV_per_atom": 46, "magnetic_order": "none"}, "notes_on_the_results": {"notes": ["Aligned by the mean electrostatic potential, HSE06's valence-band top lies 0.76 eV below r²SCAN's, and its conduction-band bottom 0.53 eV above r²SCAN's, whose gap is 1.93 eV with the supercell's settings. Unless it is said below, a deep level stays put while those edges move, so its depth changes by that edge's shift.", "The formation energies and levels are from single points in our DFT code with r²SCAN, at the same k-point, on the structures that VASP relaxed: the perfect cell's and the defect's at charges of +1 and −1, and also as the trapped hole distorts it. The elements' energies are our DFT code's too, as the chemical potentials are. The structures, the spins, the orbitals that decide which states count and the relaxation that follows a capture are VASP's. So are r²SCAN's own gap and band edges above.", "At the level (0/−1) the hole is localised on a single O (one with 1 Al, 1 Ge and 1 Ti neighbours). Its energy is taken from the orbital that it empties, in the distorted cell with that orbital filled, since r²SCAN would spread it out, and moves with the valence-band top from r²SCAN to HSE06.", "At a charge of −1, it has 6 O at 1.88 to 1.92 Å, where Ge had 6 O at 1.87 to 1.91 Å. At a charge of +1, it has 6 O at 1.79 to 1.96 Å, where Ge had 6 O at 1.87 to 1.91 Å, and one O atom has moved 0.8 Å off its site, and two O have formed a bond of 1.51 Å. At a charge of 0 the defect has the localised hole. 69% of its orbital is on one O. The O's bond to Ge, of 1.89 Å, lengthens by 0.05 Å, its bond to Ti, of 1.91 Å, lengthens by 0.27 Å, and its bond to Al, of 1.92 Å, lengthens by 0.04 Å.", "These energies put the crystal 46 meV per atom above its competing phases of other formulas, so it is taken as level with them, which narrows the chemical potentials' range or fixes them.", "At a charge of 0 the defect can capture an electron from the conduction-band bottom, which frees 2.90 eV. The atoms then move, by 2.1 amu^½ Å in mass-weighted distance, and give 1.07 eV to phonons, so the emission peaks at 1.83 eV. Of that relaxation, 0.32 eV is the correction for the cell's size, mostly for the ions' polarisation beyond it. The motion and its forces are only those within the cell. By the forces that set off that motion, the phonons' mean energy is 60 meV, and so the Huang–Rhys factor is 18. That makes the band 0.60 eV wide at half its height in the cold, and 0.66 eV at 300 K. The two states' parabolas cross 0.78 eV up, which is the classical barrier to capture without light. Any error in HSE06's gap passes into these energies. Stiff modes rule the phonons' mean energy, so the Huang–Rhys factor is a lower bound. In our tests in GaN, this method's emission peaks were 0.15 to 0.9 eV too low.", "O₂ is taken as no richer than at 1000 K and 1 bar, and all else is at 0 K. With the Fermi level less than 1.35 eV below the conduction-band bottom its energy is below zero, so it would form until it had pushed the Fermi level back.", "The charge 0 is stable by only 0.06 eV, which is within this method's error, so it may not be stable at all. This Al has no valence electron left to give once the defect's charge is −1, so at +1 the further holes are on the host's atoms. Only the nearest neighbours are listed, so longer bonds may be left out. In such a compound of Ti, HSE06's gap may be too wide as well as too narrow, and the levels' depths err with it. The edges' error also passes into the formation energies of charged states, and of those with a shallow or localised carrier.", "With two or more holes, this defect may have a lower structure than the search found, since two O atoms can then bond, and not every pair was tried. So the values that this is likeliest to change aren't given, and the others are for the structures that were found."]}, "run_times": {"this_property": ["Our DFT code, r²SCAN single point (12 atoms, 72 k-points): 7 s on 4 vCPUs (Intel Xeon).", "Our DFT code, HSE06 single point with band energies (12 atoms, 90 k-points, bands at 1 k-point): 43 s on 16 vCPUs (Intel Xeon).", "Our DFT code, r²SCAN single point with band energies (12 atoms, 160 k-points, bands at 4 k-points): 13 s on 4 vCPUs (Intel Xeon).", "Our DFT code, r²SCAN DFPT Γ-point phonons, permittivity and Born charges with their ground state (12 atoms, 120 k-points, further k-points of its own for the field's response): 38 s on 16 vCPUs (AMD EPYC).", "Our DFT code, r²SCAN DFPT Γ-point phonons with their ground state (12 atoms, 480 k-points): 62 s on 16 vCPUs (AMD EPYC).", "pydefect, finite-size charge corrections, 16 runs: 2 to 6 s each on 4 vCPUs, summing to 36 s.", "Our DFT code, r²SCAN single point, 4 runs (96 atoms, 1 k-point): from 31 s to 78 s (both of those: charged cell) on 4 vCPUs (Intel Xeon), summing to 3.6 min.", "Our DFT code, r²SCAN single point with band energies (12 atoms, 160 k-points, bands at 18 k-points): 21 s on 4 vCPUs (Intel Xeon).", "Its runs, timed or not, include those on the perfect crystal, and any on an element, but not those behind its hull of competing phases."]}}